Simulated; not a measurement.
{"formula": "Ti8CrGe2", "space_group": "Immm", "property": "altermagnetism and spin splitting", "method": {"name": "r²SCAN", "program": "dft", "known_error": "Its classing of a given order agreed with a second analysis for all 137 antiferromagnets in our tests, so it is as sure as the calculated order and structure."}, "notes": ["The remaining notes are on the crystal's structure and ground state.", "r²SCAN puts the magnetic metals Cr, Fe and Co too low in energy beside many of their compounds, so one that has been made can seem unstable, most of all where that element is among its competing phases.", "r²SCAN can give a metal moments that are too large, or that the real one lacks, and can choose the wrong order."], "structure": {"cell": {"a": 4.556, "b": 6.002, "c": 12.92}, "sites": [["Ti", "4g", 0, 0.261, 0], ["Ti", "4i", 0, 0, 0.1763], ["Ti", "8l", 0, 0.2332, 0.3658], ["Cr", "2b", 0, 0.5, 0.5], ["Ge", "4j", 0.5, 0, 0.3136]], "relaxed_in": "r²SCAN", "starting_structure": "a calculated one from the Alexandria database"}, "values": {"is_altermagnet": false, "largest_spin_moment_within_a_sphere_μB": 0.81}, "ground_state": {"method": "r²SCAN", "program": "dft", "energy_above_hull_meV_per_atom": 100, "magnetic_order": "antiferromagnetic"}, "notes_on_the_results": {"notes": ["In the calculated order, spins are opposed in all of the Cr–Ti2 pairs at 3.22 Å and in all of the Ti2–Ti2 pairs at 4.22 Å. An element's sites are numbered as they come in the structure. The real crystal's pattern can be another.", "It isn't an altermagnet, since a translation takes one spin's atoms to the other's, which makes the two spins' bands the same at every k-point. None of the orders that were searched is one."]}}